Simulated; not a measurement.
{"formula": "K3AgO2", "space_group": "Ibam", "property": "relaxed structure and formation energy", "method": {"name": "r²SCAN", "program": "dft", "known_error": "On oxides and halides in our tests, it missed measured formation enthalpies by 0.07 eV per atom and volumes by 1% on average. Its competing phases and elements may have used any of our builds. Put on one zero, their energies agreed within 0.13 meV per atom in nine of ten, but about one magnetic run in fifty ended in another state."}, "notes": ["A learned potential took the relaxation's first steps, and DFT finished it. No distortion of lower symmetry was looked for, except any that an order of spins or orbitals brings, so the crystal may be unstable against one.", "The hull is built from a list of measured and predicted phases of these elements, in the same method. Most of those were relaxed by a learned potential and then loosely by DFT, which in a few left the potential's cell as it was.", "In our tests the cohesive energies of 22 transition metals missed by 0.4 eV per atom on average, and a compound carries its elements' errors in proportion.", "A label such as K1 counts that element's sites, in the structure's order.", "The formation energy is relative to bcc K, fcc Ag and O₂ molecules.", "r²SCAN puts Cu's and Ag's filled d levels too high, so such a compound's gap is typically 0.8 to 1.5 eV too narrow, and can close."], "structure": {"cell": {"a": 6.033, "b": 11.895, "c": 6.807}, "sites": [["K", "4a", 0, 0, 0.25], ["K", "8g", 0, 0.2621, 0.25], ["Ag", "4d", 0.5, 0, 0], ["O", "8j", 0.2449, 0.3759, 0]], "relaxed_in": "r²SCAN", "before_relaxation": {"source": "a calculated one from the Alexandria database", "space_group": "Ibam", "cell": {"a": 6.143, "b": 12.116, "c": 6.968}, "sites": [["K", "4a", 0, 0, 0.25], ["K", "8g", 0, 0.2657, 0.25], ["Ag", "4d", 0.5, 0, 0], ["O", "8j", 0.2445, 0.376, 0]]}}, "values": {"formation_energy_eV_per_atom": -1.051, "energy_above_hull_meV_per_atom": 21, "cohesive_energy_eV_per_atom": 2.9, "band_gap_eV": 2.24, "gap_is_direct": true, "least_direct_gap_eV": 2.24, "density_g_per_cm3": 3.5, "volume_Å3_per_atom": 20.35, "magnetic_order": "none", "dimensions_of_bonding": 3, "is_polar": false, "nearest_neighbours_Å": {"Ag–O": 2.09, "K–O": 2.63}, "neighbours": {"K1": "4 O at 2.73 Å [KO₄ tetrahedron, angles 103 to 114°]", "K2": "4 O (2 at 2.63 and 2 at 2.82 Å) [KO₄ tetrahedron, angles 102 to 118°]", "Ag": "2 O at 2.09 Å (180° apart)", "O": "1 Ag at 2.09 Å and 6 K (2 at 2.63, 2 at 2.73 and 2 at 2.82 Å)"}, "shortest_distances_of_other_pairs_Å": {"K–K": 3.03, "K–Ag": 3.3, "Ag–Ag": 3.4}, "lowest_mixture_of_other_formulas": [{"formula": "K2O", "space_group": "Fm-3m", "share_of_atoms": 0.5, "formation_energy_eV_per_atom": -1.167, "structure_is_from": "the Materials Project"}, {"formula": "KAgO", "space_group": "I4/mmm", "share_of_atoms": 0.5, "formation_energy_eV_per_atom": -0.888, "structure_is_from": "the Materials Project"}], "energy_above_that_mixture_meV_per_atom": -24}, "measured": ["Measured on K3AgO2 (P212121): density 3.45 g/cm³ (single crystal).", "Measured on K3AgO2 (P212121): volume 21.24 Å³/atom (diffraction)."], "notes_on_the_results": {"notes": ["The crystal lies 21 meV per atom above another structure of this formula, one from the Materials Project in space group P2_12_12_1. That structure has a formation energy of −1.073 eV per atom and 21.3 Å³ per atom, and is listed with 96 atoms in its primitive cell. On its own mesh of k-points, that structure's gap is 2.4 eV in r²SCAN. The Materials Project or the COD lists a sample in that space group.", "The relaxed crystal is itself among the listed phases, one built by analogy with a form of Na₃AgO₂.", "No moments survive from a start with parallel spins.", "The band gap is direct, at Γ."]}, "run_times": {"relaxation_and_ground_state": ["The learned potential PET-MAD, first guess at the structure, which DFT may not use (12 atoms): 11 s on 4 vCPUs (AMD EPYC).", "r²SCAN single point, 2 runs (12 atoms): 18 s (48 k-points, spin-polarised) and 19 s (144 k-points) on 4 vCPUs (Intel Xeon).", "r²SCAN relaxation (12 atoms, 48 k-points, 5 steps): 16 s on 4 vCPUs (Intel Xeon).", "r²SCAN single point with band energies, 2 runs (12 atoms, 48 k-points): 9 s (bands at 10 k-points) and 13 s (bands at 65 k-points) on 4 vCPUs (Intel Xeon).", "Together these used 5.7 vCPU-minutes."]}}